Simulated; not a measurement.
{"series": "CH2C(CH2)CHO* + O* → CH2C(CH2)CO* + OH*, on the clean faces of conductors", "what_changes": "the face", "about": "These values are gathered from the members' own records, and the series may have further members that aren't given here. A pair of members is compared in the methods that have both. The methods disagree on it if two put it in opposite orders, each by more than any stated margin, and it's otherwise too close to tell if one is within that margin. Signs are counted likewise. A percentage is null where the mean size is within the margin. Agreement between methods doesn't show that they're right.", "quantities": [{"quantity": "the reaction's energy, in eV", "methods_and_checks": ["Plane-wave PAW DFT. rev-vdW-DF2 made the structures and vibrations, from starts that learned potentials proposed, and r²SCAN+rVV10, optB88-vdW and RPBE are single points on those structures. optB88-vdW is close kin to rev-vdW-DF2, so their agreement shows little, and RPBE has no dispersion, so it binds large fragments too weakly. A star marks what is adsorbed. Each fragment is alone in its cell on a clean face, where a film that grows is crowded and rough. Energies are electronic, with no zero-point energy unless they say so. Against 9 binding energies of H, O and small molecules on Ru, Rh and Ir, derived from measurements, the mean absolute error was 0.33 eV (29% of the mean size) in rev-vdW-DF2, 0.49 (43%) in r²SCAN+rVV10, 0.33 (29%) in optB88-vdW and 0.29 (25%) in RPBE. In rev-vdW-DF2, all of them were too strong. RPBE's error is mostly that of NH₃ and two alkanes, which it binds too weakly or not at all. In rev-vdW-DF2, 7 differences between them of over 0.2 eV (0.61 on average) were 25% off, and 100% had the right sign. So rev-vdW-DF2 missed our pass mark (0.2 eV and 25%, with differences under 50% off and 85% right in sign). Trends between faces are barely tested. No measured case had a halogen, a precursor or a large ligand, or was on Mo or a compound."], "members": [{"member": "Ru(0001)", "rev-vdW-DF2": 0.55, "r²SCAN+rVV10": 0.56, "optB88-vdW": 0.61, "RPBE": 0.47}, {"member": "Ru(10-11)", "rev-vdW-DF2": 0.42, "r²SCAN+rVV10": 0.38, "optB88-vdW": 0.44, "RPBE": 0.45}], "agreement": {"margin": 0.05, "all methods but RPBE": {"on_each_member's_sign": {"agree": 2, "disagree": 0}, "on_each_pair's_order": {"agree": 1, "disagree": 0}}, "all methods": {"on_each_member's_sign": {"agree": 2, "disagree": 0}, "on_each_pair's_order": {"agree": 0, "disagree": 0, "too_close_to_tell": 1}}, "r²SCAN+rVV10 against rev-vdW-DF2": {"on_each_member's_sign": {"agree": 2, "disagree": 0}, "on_each_pair's_order": {"agree": 1, "disagree": 0}, "mean_difference": -0.015, "mean_absolute_difference_as_percent_of_the_mean_size": 5.2, "mean_absolute_difference_in_changes_between_members_as_percent_of_their_mean_size": 38.5}, "optB88-vdW against rev-vdW-DF2": {"on_each_member's_sign": {"agree": 2, "disagree": 0}, "on_each_pair's_order": {"agree": 1, "disagree": 0}, "mean_difference": 0.04, "mean_absolute_difference_as_percent_of_the_mean_size": 8.2, "mean_absolute_difference_in_changes_between_members_as_percent_of_their_mean_size": 30.8}, "RPBE against rev-vdW-DF2": {"on_each_member's_sign": {"agree": 2, "disagree": 0}, "on_each_pair's_order": {"agree": 0, "disagree": 0, "too_close_to_tell": 1}, "mean_difference": -0.025, "mean_absolute_difference_as_percent_of_the_mean_size": 11.3, "mean_absolute_difference_in_changes_between_members_as_percent_of_their_mean_size": 84.6}}}, {"quantity": "the barrier, as the rise from the reactants to the highest of them, the top and the products, in eV", "methods_and_checks": ["Plane-wave PAW DFT. rev-vdW-DF2 made the structures and vibrations, from starts that learned potentials proposed, and r²SCAN+rVV10, optB88-vdW and RPBE are single points on those structures. optB88-vdW is close kin to rev-vdW-DF2, so their agreement shows little, and RPBE has no dispersion, so it binds large fragments too weakly. A star marks what is adsorbed. Each fragment is alone in its cell on a clean face, where a film that grows is crowded and rough. Energies are electronic, with no zero-point energy unless they say so. Against 15 barriers of small molecules on Ru, Rh, Ir and NiAl, derived from measurements (three are those of functionals that match molecular beams, one of them RPBE), the mean absolute error was 0.41 eV (46% of the mean size) in rev-vdW-DF2, 0.50 (55%) in r²SCAN+rVV10, 0.35 (39%) in optB88-vdW and 0.16 (18%) in RPBE. On average rev-vdW-DF2 put the 7 from the gas 0.56 eV (77%) too low, the 5 splittings on the surface 0.29 eV (31%) too low and the 3 recombinations 0.28 eV (22%) too high. In rev-vdW-DF2, 29 differences between them of over 0.2 eV (0.87 on average) were 58% off, and 86% had the right sign. So rev-vdW-DF2 missed our pass mark (0.2 eV and 25%, with differences under 50% off and 85% right in sign). RPBE met it. Trends between faces are barely tested. No measured case had a halogen, a precursor or a large ligand, or was on Mo or a silicide."], "members": [{"member": "Ru(0001)", "rev-vdW-DF2": 1.57, "r²SCAN+rVV10": 1.63, "optB88-vdW": 1.66, "RPBE": 1.55}, {"member": "Ru(10-11)", "rev-vdW-DF2": 1.5, "r²SCAN+rVV10": 1.64, "optB88-vdW": 1.43, "RPBE": 1.35}], "agreement": {"margin": 0.05, "all methods but RPBE": {"on_each_member's_sign": {"agree": 2, "disagree": 0}, "on_each_pair's_order": {"agree": 0, "disagree": 0, "too_close_to_tell": 1}}, "all methods": {"on_each_member's_sign": {"agree": 2, "disagree": 0}, "on_each_pair's_order": {"agree": 0, "disagree": 0, "too_close_to_tell": 1}}, "r²SCAN+rVV10 against rev-vdW-DF2": {"on_each_member's_sign": {"agree": 2, "disagree": 0}, "on_each_pair's_order": {"agree": 0, "disagree": 0, "too_close_to_tell": 1}, "mean_difference": 0.1, "mean_absolute_difference_as_percent_of_the_mean_size": 6.5, "mean_absolute_difference_in_changes_between_members_as_percent_of_their_mean_size": 114.3}, "optB88-vdW against rev-vdW-DF2": {"on_each_member's_sign": {"agree": 2, "disagree": 0}, "on_each_pair's_order": {"agree": 1, "disagree": 0}, "mean_difference": 0.01, "mean_absolute_difference_as_percent_of_the_mean_size": 5.2, "mean_absolute_difference_in_changes_between_members_as_percent_of_their_mean_size": 228.6}, "RPBE against rev-vdW-DF2": {"on_each_member's_sign": {"agree": 2, "disagree": 0}, "on_each_pair's_order": {"agree": 1, "disagree": 0}, "mean_difference": -0.085, "mean_absolute_difference_as_percent_of_the_mean_size": 5.5, "mean_absolute_difference_in_changes_between_members_as_percent_of_their_mean_size": 185.7}}}]}